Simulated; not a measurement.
{"material": "amorphous SiO₂/largely crystalline HfO₂ with an oxide layer of 75% Gd and 25% In", "family": "dipole layers between amorphous silica and largely crystalline hafnia", "design": {"dopant": "Gd", "codopant": "In", "share": 25}, "added_cations_1e14_per_cm2": {"Gd": 5.44, "In": 1.81}, "method": "Learned potentials made this structure. NEP89 quenched the two films, and PET-MAD relaxed them, and then, with every mass set to 25 u, melted the middle of the stack at 5000 K, held it at 3200 K for 4.5 ps, cooled it to 1400 K in 9 ps and then to 100 K, and relaxed it. r²SCAN in VASP at 420 eV (PAW, Γ point, dipole correction) then relaxed it for up to 12 steps, towards 0.12 eV/Å. Atoms tagged 0 stayed where the potentials put them, and those tagged 2 moved as one body. A threshold shift is the vacuum step of a blank, which is the same stack with a layer of HfO₂, less this stack's. The learned potential is poor for open 4f shells, so it melted Y in place of Gd, and only the DFT relaxation tells the two apart. There Gd is trivalent, with its 4f electrons held in the core, so their levels are left out of the gap. Our DFT code has no PAW file of Eu, Gd or Yb with 4f in the core, so VASP calculated these cells. The undoped ones are our DFT code's.", "check_against_measurements": "This method missed its check: for six elements, differences between mean shifts were 0.32 V off, where 0.25 was allowed and predicting no change gives 0.44. That supports a large change's direction, and not its size. The other quantities are unchecked. Measured with Gd alone, in other stacks: about −0.35 V from a cap of unknown dose, though +0.11 V without the gate's silicon overlayer (Caraveo-Frescas et al., Applied Physics Letters, 2012). No measured shift was compared for In.", "limits": "There is no silicon channel, gate metal or fixed charge, and the layer was put at the interface by hand. The potentials have no explicit long-range electrostatics. PET-MAD's energies favour large dipoles more than r²SCAN's do, so it probably exaggerates differences between layers. The slab's free faces can set its gap. The melt's height is fixed by an assumed volume for each oxide, which the added thickness mostly repeats.", "note": "This is one small glass. Its step scatters from glass to glass by 0.6 to 1.2 V, depending on the layer, so only the mean of many is a prediction. A state's shares are of its weight inside VASP's PAW spheres, and another division would give other shares.", "zero_of_the_shifts": "The blank only adds HfO₂ to HfO₂, which should shift nothing, yet its vacuum step lies 0.26 ± 0.05 V from that of the stack with no layer, for an unknown cause. So the zero of these shifts is unsure by about that much, and those from the blank were mostly more negative than the measured ones.", "threshold_shift_of_all_cells_V": {"mean": -0.324, "standard_error": 0.075, "cells": 127, "mean_from_the_stack_with_no_layer": -0.064}, "r2SCAN": {"vacuum_step_hafnia_less_silica_eV": -2.317, "slab_gap_eV": 3.597, "highest_filled_state_shares": {"Si": 0.01, "O": 0.98, "Hf": 0.0, "Gd": 0.02, "In": 0.0}, "lowest_empty_state_shares": {"Si": 0.01, "O": 0.27, "Hf": 0.33, "Gd": 0.09, "In": 0.31}, "threshold_shift_V": 0.944, "largest_force_left_eV_per_angstrom": 0.083, "dopants": {"Gd": {"effective_coordination_number": 5.14, "oxygen_bond_angstrom": 2.296, "share_of_its_oxygens_on_Si": 0.44, "share_of_its_oxygens_on_Hf": 0.7}, "In": {"effective_coordination_number": 5.67, "oxygen_bond_angstrom": 2.221, "share_of_its_oxygens_on_Si": 0.45, "share_of_its_oxygens_on_Hf": 0.64}}, "Si_O_Si_bridges": 41, "oxygens_on_one_Si": 14, "O_O_bonds": 0}, "structure_from_the_learned_potentials": {"cell_angstrom": [10.5, 10.5, 29.0], "elements": "Si Si Si O Si O Si O O O O Si Si Si Si O O Si O Si Si O O Si O Si O O Si O O Si O Si O Si Si O Si Si Si O O O O O O O O Si O O O O Si O O O O O O O O O O O O O O O O O O Hf Hf O O O O O O O O O Hf O O O O O O O O Hf O O O Hf O Hf O O Hf O Hf Hf Hf O O O Hf O O Hf Hf O O Hf O O Hf Hf O O O Hf Hf O O Hf Hf O Hf O O O O Hf Hf O O Hf O O O O Gd O O Gd In O O Gd Gd O O O Gd In O O Gd O", "tags": "10111100011101110101110110100110100001000111000001010100100100000101011121111211211122212221211122121122112222222211222211212111121121211212122111111111111111111111", "positions_angstrom": [[2.727, 5.453, 13.987], [4.583, 10.281, 6.158], [4.578, 6.333, 10.532], [8.983, 9.165, 14.776], [8.078, 9.198, 13.387], [8.317, 3.894, 10.118], [7.96, 3.932, 8.544], [3.571, 0.845, 5.4], [2.392, 4.998, 7.662], [2.161, 2.18, 12.298], [5.784, 6.981, 9.645], [8.949, 6.703, 12.172], [2.43, 1.911, 5.917], [2.249, 0.704, 11.396], [4.411, 3.29, 10.375], [2.898, 0.806, 9.913], [4.439, 0.126, 7.761], [1.784, 3.67, 11.581], [9.932, 1.533, 7.417], [9.098, 3.785, 11.526], [9.769, 10.275, 10.862], [4.58, 7.056, 11.941], [4.771, 2.489, 8.939], [4.656, 7.518, 16.796], [5.034, 4.76, 10.529], [3.667, 1.329, 8.563], [3.174, 6.472, 9.729], [2.744, 3.464, 5.489], [8.448, 7.494, 6.715], [10.325, 7.169, 12.835], [3.231, 10.368, 12.369], [3.612, 7.319, 6.445], [2.226, 4.872, 12.541], [7.721, 10.218, 5.977], [0.664, 5.128, 5.796], [2.115, 6.365, 8.494], [6.062, 6.389, 8.184], [8.649, 2.57, 12.452], [2.249, 4.91, 6.038], [8.604, 1.15, 8.27], [9.87, 1.815, 5.813], [2.767, 3.574, 10.303], [10.255, 8.933, 10.112], [8.937, 6.783, 10.534], [9.361, 3.34, 5.475], [0.924, 1.578, 5.348], [7.606, 2.42, 8.085], [9.434, 7.773, 7.993], [8.337, 8.736, 5.675], [9.952, 7.482, 9.478], [4.711, 6.505, 7.324], [8.833, 10.001, 12.174], [7.852, 10.403, 7.589], [0.678, 0.394, 11.359], [9.651, 4.77, 6.219], [9.295, 4.494, 7.792], [0.701, 6.489, 9.25], [6.132, 10.405, 5.632], [3.072, 6.178, 5.389], [8.649, 5.102, 12.47], [4.128, 8.732, 5.859], [7.008, 7.414, 7.409], [8.808, 6.131, 5.885], [6.715, 4.896, 8.173], [2.352, 7.602, 7.455], [5.266, 7.874, 15.371], [8.712, 0.802, 5.233], [4.137, 0.004, 14.81], [2.51, 1.845, 7.544], [9.016, 0.762, 9.8], [7.784, 7.674, 12.833], [0.218, 3.762, 11.237], [8.589, 1.541, 23.693], [2.899, 5.315, 18.56], [5.814, 10.247, 18.98], [3.691, 8.716, 17.417], [10.199, 8.61, 20.092], [8.559, 3.292, 21.739], [2.734, 7.09, 14.065], [8.574, 6.598, 18.369], [0.904, 8.527, 23.767], [1.741, 6.976, 18.913], [7.056, 4.574, 15.996], [10.197, 4.959, 20.191], [4.713, 5.029, 22.223], [8.592, 8.533, 23.703], [8.556, 10.28, 21.747], [4.018, 4.56, 14.358], [5.833, 3.282, 21.927], [3.343, 1.533, 23.705], [8.562, 6.791, 21.737], [2.452, 0.411, 18.425], [0.589, 6.785, 21.938], [0.095, 3.148, 19.207], [0.236, 2.141, 17.502], [1.769, 1.586, 15.526], [3.345, 8.524, 23.693], [7.303, 6.782, 23.319], [4.781, 1.336, 20.026], [9.969, 5.037, 22.224], [1.216, 9.388, 15.822], [4.432, 5.771, 19.672], [7.298, 3.287, 23.319], [3.31, 6.762, 21.745], [6.267, 6.866, 19.697], [10.274, 6.707, 19.376], [9.969, 8.532, 22.236], [3.304, 10.286, 21.748], [3.304, 3.273, 21.739], [3.343, 5.02, 23.699], [9.97, 1.534, 22.231], [0.902, 1.535, 23.761], [0.9, 5.035, 23.757], [7.3, 10.284, 23.327], [8.845, 4.913, 16.866], [0.419, 4.808, 17.701], [0.581, 3.284, 21.941], [2.054, 10.28, 23.336], [6.154, 8.53, 23.751], [0.582, 10.282, 21.953], [6.934, 3.213, 19.605], [2.798, 10.47, 16.349], [6.148, 5.033, 23.748], [9.315, 9.764, 17.671], [8.59, 5.041, 23.69], [1.142, 3.447, 16.141], [3.636, 2.155, 18.602], [4.65, 0.959, 17.244], [7.308, 1.052, 19.39], [2.052, 6.776, 23.33], [6.108, 0.459, 15.529], [6.921, 5.097, 20.132], [4.712, 1.534, 22.229], [7.281, 8.86, 19.562], [6.15, 1.54, 23.752], [9.993, 1.415, 20.092], [4.737, 8.668, 20.011], [4.721, 8.528, 22.226], [8.903, 10.229, 19.57], [5.828, 10.283, 21.942], [9.657, 3.631, 15.502], [2.053, 3.28, 23.328], [5.835, 6.779, 21.928], [2.162, 3.482, 19.353], [6.565, 9.863, 17.134], [4.884, 2.415, 11.643], [7.959, 8.154, 16.784], [3.872, 6.074, 16.918], [5.401, 3.372, 18.328], [9.999, 0.468, 15.998], [5.002, 4.149, 16.139], [9.316, 6.604, 15.903], [5.988, 7.226, 17.74], [4.392, 8.509, 13.414], [0.53, 7.427, 14.785], [5.574, 2.345, 14.782], [6.603, 9.823, 13.813], [8.543, 3.551, 18.508], [7.781, 3.131, 14.296], [4.061, 1.74, 13.375], [7.964, 1.268, 15.43], [1.472, 5.144, 15.024], [2.608, 9.018, 19.541], [3.085, 3.628, 17.071]]}, "structure_after_r2SCAN": {"cell_angstrom": [10.5, 10.5, 29.0], "elements": "Si Si Si O Si O Si O O O O Si Si Si Si O O Si O Si Si O O Si O Si O O Si O O Si O Si O Si Si O Si Si Si O O O O O O O O Si O O O O Si O O O O O O O O O O O O O O O O O O Hf Hf O O O O O O O O O Hf O O O O O O O O Hf O O O Hf O Hf O O Hf O Hf Hf Hf O O O Hf O O Hf Hf O O Hf O O Hf Hf O O O Hf Hf O O Hf Hf O Hf O O O O Hf Hf O O Hf O O O O Gd O O Gd In O O Gd Gd O O O Gd In O O Gd O", "tags": "10111100011101110101110110100110100001000111000001010100100100000101011121111211211122212221211122121122112222222211222211212111121121211212122111111111111111111111", "positions_angstrom": [[2.78, 5.504, 13.809], [4.583, 10.281, 6.158], [4.592, 6.302, 10.508], [9.001, 9.113, 14.626], [8.06, 9.158, 13.269], [8.268, 3.891, 10.116], [7.96, 3.932, 8.544], [3.571, 0.845, 5.4], [2.392, 4.998, 7.662], [2.03, 2.296, 12.173], [5.789, 6.987, 9.642], [8.924, 6.665, 12.096], [2.43, 1.911, 5.917], [2.208, 0.778, 11.382], [4.404, 3.287, 10.36], [2.885, 0.81, 9.908], [4.439, 0.126, 7.761], [1.78, 3.769, 11.415], [9.932, 1.533, 7.417], [9.154, 3.793, 11.442], [9.778, 10.263, 10.812], [4.59, 6.996, 11.924], [4.771, 2.489, 8.939], [4.665, 7.492, 16.586], [5.067, 4.74, 10.514], [3.667, 1.329, 8.563], [3.185, 6.455, 9.718], [2.744, 3.464, 5.489], [8.448, 7.494, 6.715], [10.321, 7.149, 12.697], [3.142, 10.486, 12.423], [3.612, 7.319, 6.445], [2.271, 4.973, 12.357], [7.721, 10.218, 5.977], [0.664, 5.128, 5.796], [2.115, 6.365, 8.494], [6.062, 6.389, 8.184], [8.825, 2.531, 12.351], [2.249, 4.91, 6.038], [8.604, 1.15, 8.27], [9.87, 1.815, 5.813], [2.779, 3.612, 10.171], [10.289, 8.919, 10.09], [8.897, 6.767, 10.469], [9.361, 3.34, 5.475], [0.924, 1.578, 5.348], [7.606, 2.42, 8.085], [9.434, 7.773, 7.993], [8.337, 8.736, 5.675], [9.958, 7.474, 9.461], [4.711, 6.505, 7.324], [8.798, 9.955, 12.072], [7.852, 10.403, 7.589], [0.653, 0.391, 11.36], [9.651, 4.77, 6.219], [9.295, 4.494, 7.792], [0.708, 6.482, 9.26], [6.132, 10.405, 5.632], [3.072, 6.178, 5.389], [8.644, 5.066, 12.426], [4.128, 8.732, 5.859], [7.008, 7.414, 7.409], [8.808, 6.131, 5.885], [6.715, 4.896, 8.173], [2.352, 7.602, 7.455], [5.364, 7.793, 15.188], [8.712, 0.802, 5.233], [4.235, -0.061, 14.742], [2.51, 1.845, 7.544], [9.02, 0.765, 9.786], [7.758, 7.617, 12.775], [0.227, 3.931, 11.058], [8.612, 1.372, 23.391], [2.913, 5.263, 18.352], [5.833, 10.126, 18.763], [3.721, 8.726, 17.179], [10.194, 8.46, 19.816], [8.582, 3.123, 21.437], [2.802, 7.13, 13.971], [8.578, 6.463, 18.155], [0.927, 8.358, 23.465], [1.765, 6.919, 18.687], [7.141, 4.647, 15.851], [10.24, 4.804, 19.912], [4.736, 4.86, 21.921], [8.615, 8.364, 23.401], [8.579, 10.111, 21.445], [4.005, 4.51, 14.205], [5.856, 3.114, 21.625], [3.366, 1.365, 23.403], [8.584, 6.622, 21.436], [2.51, 0.43, 18.231], [0.612, 6.616, 21.636], [0.199, 3.006, 18.921], [0.482, 2.053, 17.182], [2.254, 1.809, 15.133], [3.367, 8.355, 23.391], [7.326, 6.613, 23.018], [4.799, 1.169, 19.814], [9.992, 4.868, 21.922], [1.266, 9.561, 15.6], [4.504, 5.585, 19.433], [7.32, 3.118, 23.017], [3.332, 6.594, 21.443], [6.339, 6.718, 19.448], [10.316, 6.56, 19.11], [9.992, 8.363, 21.934], [3.326, 10.117, 21.446], [3.327, 3.104, 21.438], [3.365, 4.851, 23.397], [9.992, 1.366, 21.93], [0.925, 1.366, 23.46], [0.922, 4.866, 23.455], [7.323, 10.115, 23.025], [8.961, 4.845, 16.646], [0.516, 4.736, 17.49], [0.604, 3.116, 21.639], [2.076, 10.112, 23.035], [6.176, 8.361, 23.449], [0.605, 10.113, 21.651], [7.108, 3.08, 19.372], [2.874, 10.526, 16.183], [6.171, 4.864, 23.447], [9.309, 9.683, 17.417], [8.612, 4.872, 23.388], [1.289, 3.464, 15.877], [3.748, 2.141, 18.439], [4.716, 0.926, 17.1], [7.341, 0.916, 19.171], [2.075, 6.608, 23.028], [6.112, 0.484, 15.395], [7.0, 4.948, 19.872], [4.735, 1.365, 21.927], [7.312, 8.731, 19.3], [6.173, 1.371, 23.45], [10.043, 1.274, 19.79], [4.76, 8.522, 19.762], [4.743, 8.359, 21.925], [8.908, 10.082, 19.306], [5.851, 10.115, 21.641], [9.762, 3.547, 15.312], [2.076, 3.112, 23.026], [5.858, 6.61, 21.626], [2.208, 3.418, 19.137], [6.587, 9.805, 16.928], [4.758, 2.434, 11.684], [7.913, 8.024, 16.511], [3.85, 6.072, 16.723], [5.552, 3.227, 18.146], [9.943, 0.473, 15.79], [5.084, 4.163, 15.987], [9.481, 6.553, 15.764], [5.967, 7.152, 17.553], [4.445, 8.601, 13.257], [0.595, 7.518, 14.616], [5.575, 2.386, 14.738], [6.617, 9.81, 13.707], [8.682, 3.398, 18.222], [7.784, 3.149, 14.1], [3.834, 1.983, 13.486], [7.958, 1.275, 15.235], [1.511, 5.168, 14.828], [2.593, 9.003, 19.321], [3.187, 3.635, 16.929]]}, "run_times": ["melt and quench of 2 cells with the learned potential PET-MAD, 64 runs (164 atoms): 2,525 to 8,018 s each on 4 vCPUs (AMD EPYC, Intel Xeon).", "r²SCAN relaxation in VASP, 128 runs (164 atoms): 1,011 to 12,956 s each on 16 vCPUs (AMD EPYC, Intel Xeon).", "HSE06 single point in VASP, 4 runs (164 atoms): 1,352 to 2,880 s each on 16 vCPUs (AMD EPYC)."]}